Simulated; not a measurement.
{"formula": "Y10Ga3Bi3", "space_group": "P-62m", "property": "relaxed structure and formation energy", "method": {"name": "r²SCAN", "program": "our DFT code", "known_error": "On alloys and other crystals with few anions or none in our tests, it missed measured formation enthalpies by 0.05 eV per atom and volumes by 1.5% on average. Its competing phases and elements may have used any of our builds. Put on one zero, their energies agreed within 0.13 meV per atom in nine of ten, but about one magnetic run in fifty ended in another state."}, "notes": ["A learned potential took the relaxation's first steps, and DFT finished it. No distortion of lower symmetry was looked for, except any that an order of spins or orbitals brings, so the crystal may be unstable against one.", "The values with spin–orbit coupling rest on a further run, with no atom moved and the spins started along c. All the others leave it out. In our tests on six compounds, our DFT code and VASP differed by 0.01 eV per atom on average in the coupling's effect on the formation energy.", "The hull is built from a list of measured and predicted phases of these elements, in the same method. Most of those were relaxed by a learned potential and then loosely by DFT, which in a few left the potential's cell as it was.", "In our tests the cohesive energies of 22 transition metals missed by 0.4 eV per atom on average, and a compound carries its elements' errors in proportion.", "Without spin–orbit coupling, which lowers free atoms of Tl, Pb, Bi and Po, the cohesive energy is too high.", "The states at the Fermi level are averaged over about 0.1 eV.", "A label such as Y1 counts that element's sites, in the structure's order.", "The formation energy is relative to hcp Y (ferromagnetic in r²SCAN, unlike the real metal; the moments lower that metal by about 40 meV per Y atom), α-Ga and rhombohedral Bi.", "Our list of phases has no other structure of this formula, so none was compared."], "caution": "Some of these results are doubtful; see the notes after them.", "structure": {"cell": {"a": 8.835, "c": 6.586}, "sites": [["Y", "3f", 0.2401, 0, 0], ["Y", "3g", 0.7621, 0, 0.5], ["Y", "4h", "1/3", "2/3", 0.2358], ["Ga", "3f", 0.6077, 0, 0], ["Bi", "3g", 0.3979, 0, 0.5]], "relaxed_in": "r²SCAN", "before_relaxation": {"source": "a calculated one from the Alexandria database", "space_group": "P-62m", "cell": {"a": 8.875, "c": 6.58}, "sites": [["Y", "3f", 0.2387, 0, 0], ["Y", "3g", 0.7635, 0, 0.5], ["Y", "4h", "1/3", "2/3", 0.2368], ["Ga", "3f", 0.6068, 0, 0], ["Bi", "3g", 0.3987, 0, 0.5]]}}, "values": {"formation_energy_eV_per_atom": -0.747, "energy_above_hull_meV_per_atom": 18, "cohesive_energy_eV_per_atom": 4.28, "band_gap_eV": 0.0, "states_at_fermi_level_per_eV_per_atom": 0.47, "unenhanced_sommerfeld_coefficient_mJ_per_K2_per_mol_of_atoms": 1.1, "density_g_per_cm3": 6.43, "volume_Å3_per_atom": 27.83, "magnetic_order": "ferromagnetic", "kind_of_order_is_decided_in_this_method": false, "net_moment_μB_per_formula_unit": 0.88, "formation_energy_with_spin_orbit_eV_per_atom": -0.732, "band_gap_with_spin_orbit_eV": 0.0, "states_at_fermi_level_with_spin_orbit_per_eV_per_atom": 0.47, "dimensions_of_bonding": 3, "is_polar": false, "nearest_neighbours_Å": {"Y–Ga": 3.03, "Y–Bi": 3.06, "Y–Y": 3.11}, "neighbours": {"Y1": "3 Ga (2 at 3.03 and 1 at 3.25 Å), 2 Bi at 3.58 Å and 10 Y (2 at 3.67, 4 at 3.77 and 4 at 3.91 Å)", "Y2": "3 Bi (2 at 3.06 and 1 at 3.22 Å), 2 Ga at 3.56 Å and 10 Y (2 at 3.64, 4 at 3.86 and 4 at 3.91 Å)", "Y3": "8 Y (1 at 3.11 and 7 at 3.48 to 3.86 Å), 3 Ga at 3.13 Å and 3 Bi at 3.22 Å", "Ga": "9 Y at 3.03 to 3.56 Å", "Bi": "9 Y (2 at 3.06, 5 at 3.22 and 2 at 3.58 Å)"}, "shortest_distances_of_other_pairs_Å": {"Ga–Bi": 3.78}, "lowest_mixture_of_other_formulas": [{"formula": "Y5GaBi2", "space_group": "Pnma", "share_of_atoms": 0.75, "formation_energy_eV_per_atom": -0.817, "structure_is_by_analogy": true}, {"formula": "Y3Ga2", "space_group": "I4/mcm", "share_of_atoms": 0.234, "formation_energy_eV_per_atom": -0.653, "structure_is_from": "the Materials Project"}, {"formula": "Y", "share_of_atoms": 0.016}], "energy_above_that_mixture_meV_per_atom": 18}, "notes_on_the_results": {"notes": ["The relaxed crystal is itself among the listed phases, one from Alexandria.", "The magnetic order is undecided, since the lowest states are too close to rank with confidence. DFT often gives a metal weak moments that the real one lacks, so this one's may not be real."]}, "run_times": {"relaxation_and_ground_state": ["The learned potential PET-MAD, first guess at the structure, which DFT may not use (16 atoms): 11 s on 4 vCPUs (AMD EPYC).", "Our DFT code, r²SCAN single point, 2 runs (16 atoms): 26 s (150 k-points, light settings) and 67 s (36 k-points, spin-polarised) on 4 vCPUs (AMD EPYC).", "Our DFT code, r²SCAN single point, 11 runs: from 16 s (16 atoms, 288 k-points) to 79 s (32 atoms, 75 k-points, spin-polarised, light settings) on 16 vCPUs (AMD EPYC), summing to 7.0 min.", "Our DFT code, r²SCAN relaxation (16 atoms, 150 k-points, 5 steps): 23 s on 16 vCPUs (AMD EPYC).", "Our DFT code, r²SCAN single point with band energies (16 atoms, 288 k-points, bands at 68 k-points, spin-polarised): 81 s on 16 vCPUs (AMD EPYC).", "Our DFT code, r²SCAN single point with density of states (16 atoms, 80 k-points, 640-point k-mesh for the density of states, spin-polarised): 43 s on 16 vCPUs (AMD EPYC).", "Our DFT code, r²SCAN+SOC single point with density of states (16 atoms, 80 k-points, 640-point k-mesh for the density of states): 85 s on 16 vCPUs (AMD EPYC).", "Together these used 3.0 vCPU-hours."]}}